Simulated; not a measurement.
{"material": "amorphous SiO₂/largely crystalline HfO₂ with an oxide layer of 75% In and 25% Ca", "family": "dipole layers between amorphous silica and largely crystalline hafnia", "design": {"dopant": "Ca", "codopant": "In", "share": 75}, "added_cations_1e14_per_cm2": {"Ca": 1.81, "In": 5.44}, "method": "Learned potentials made this structure. NEP89 quenched the two films, and PET-MAD relaxed them, and then, with every mass set to 25 u, melted the middle of the stack at 5000 K, held it at 3200 K for 4.5 ps, cooled it to 1400 K in 9 ps and then to 100 K, and relaxed it. r²SCAN at 500 eV (PAW, Γ point, dipole correction) then relaxed it for up to 12 steps, towards 0.12 eV/Å. Atoms tagged 0 stayed where the potentials put them, and those tagged 2 moved as one body. The undoped stacks' and crystalline oxides' values were calculated beforehand in the DFT code, with the same PAW files. A threshold shift is the vacuum step of a blank, which is the same stack with a layer of HfO₂, less this stack's.", "check_against_measurements": "This method missed its check: for six elements, differences between mean shifts were 0.32 V off, where 0.25 was allowed and predicting no change gives 0.44. That supports a large change's direction, and not its size. The other quantities are unchecked. No measured shift was compared for Ca. No measured shift was compared for In.", "limits": "There is no silicon channel, gate metal or fixed charge, and the layer was put at the interface by hand. The potentials have no explicit long-range electrostatics. PET-MAD's energies favour large dipoles more than r²SCAN's do, so it probably exaggerates differences between layers. The slab's free faces can set its gap. The melt's height is fixed by an assumed volume for each oxide, which the added thickness mostly repeats.", "note": "This is one small glass. Its step scatters from glass to glass by 0.6 to 1.2 V, depending on the layer, so only the mean of many is a prediction. A state's shares are as the DFT code divides it among the atoms, and another division would give other shares.", "zero_of_the_shifts": "The blank only adds HfO₂ to HfO₂, which should shift nothing, yet its vacuum step lies 0.26 ± 0.05 V from that of the stack with no layer, for an unknown cause. So the zero of these shifts is unsure by about that much, and those from the blank were mostly more negative than the measured ones.", "threshold_shift_of_all_cells_V": {"mean": -0.485, "standard_error": 0.079, "cells": 127, "mean_from_the_stack_with_no_layer": -0.219}, "r2SCAN": {"vacuum_step_hafnia_less_silica_eV": -0.557, "slab_gap_eV": 3.222, "highest_filled_state_shares": {"O": 0.95, "Si": 0.0, "Hf": 0.05, "In": 0.0, "Ca": 0.0}, "lowest_empty_state_shares": {"O": 0.55, "Si": 0.04, "Hf": 0.02, "In": 0.38, "Ca": 0.01}, "threshold_shift_V": -0.409, "largest_force_left_eV_per_angstrom": 0.126, "dopants": {"Ca": {"effective_coordination_number": 4.82, "oxygen_bond_angstrom": 2.338, "share_of_its_oxygens_on_Si": 0.8, "share_of_its_oxygens_on_Hf": 0.6}, "In": {"effective_coordination_number": 4.8, "oxygen_bond_angstrom": 2.115, "share_of_its_oxygens_on_Si": 0.6, "share_of_its_oxygens_on_Hf": 0.4}}, "Si_O_Si_bridges": 39, "oxygens_on_one_Si": 18, "O_O_bonds": 0}, "HSE06_on_that_structure": {"vacuum_step_hafnia_less_silica_eV": -0.624, "slab_gap_eV": 4.315}, "structure_from_the_learned_potentials": {"cell_angstrom": [10.5, 10.5, 29.0], "elements": "O Si Si Si O O O Si O O O O O O O Si O O Si Si O O Si O O Si O O Si O Si O Si O Si O O O Si O O O O O Si Si O O O Si O O O O Si O O Si O O O O O Si O Si O Si Si Si O O O O Hf O O O Hf Hf O Hf O Hf Hf O O Hf O O O O Hf O O O O Hf Hf O O O Hf O O Hf O O O O Hf O Hf Hf O O Hf Hf Hf O O O O O O O O O Hf O O Hf Hf Hf Hf O O O O Hf O O O O In O O In O O In O O O O O Ca In In O Ca In O", "tags": "0001010110010101001110110111000101111000000100001001010101111010110001011212121111122222121211121222222211212221121212112122121111212212112221111111111111111111111", "positions_angstrom": [[7.743, 0.365, 5.641], [9.655, 6.299, 8.26], [7.18, 1.645, 6.516], [8.494, 7.325, 10.951], [1.966, 5.513, 5.843], [2.799, 3.887, 9.803], [10.245, 7.582, 7.475], [2.171, 9.176, 10.413], [1.223, 10.409, 10.952], [6.762, 8.245, 5.446], [7.498, 1.3, 8.094], [9.492, 1.012, 10.471], [8.402, 5.485, 7.609], [6.117, 7.756, 16.156], [0.429, 5.288, 8.181], [1.458, 6.627, 11.914], [3.124, 0.401, 6.867], [3.268, 7.054, 7.605], [0.091, 5.884, 14.475], [5.708, 6.522, 11.015], [5.368, 7.46, 12.303], [9.973, 4.476, 5.889], [4.095, 7.316, 13.292], [3.53, 9.381, 11.216], [5.882, 6.712, 7.434], [2.045, 3.801, 11.204], [9.034, 8.852, 11.178], [7.195, 10.316, 10.234], [1.796, 0.036, 7.737], [5.55, 1.588, 6.316], [4.544, 6.226, 8.192], [1.381, 7.78, 10.781], [3.195, 3.532, 8.284], [9.401, 6.658, 9.789], [1.687, 1.566, 15.266], [1.564, 0.291, 16.278], [2.499, 1.193, 13.946], [1.057, 1.199, 8.632], [6.973, 10.341, 8.643], [4.412, 6.795, 5.307], [4.245, 4.676, 7.809], [9.366, 8.758, 5.455], [4.045, 2.17, 8.392], [2.988, 6.575, 12.38], [7.913, 9.271, 6.035], [8.308, 4.665, 6.212], [7.144, 5.593, 5.408], [2.264, 9.379, 8.783], [5.984, 5.052, 11.696], [2.872, 6.86, 6.027], [5.365, 10.351, 8.285], [4.63, 6.413, 9.802], [7.734, 9.245, 7.684], [4.31, 6.202, 14.475], [6.051, 6.814, 5.822], [0.958, 2.533, 11.066], [7.751, 3.126, 6.186], [8.503, 10.381, 11.215], [0.551, 6.88, 13.24], [9.636, 4.552, 14.165], [9.764, 6.882, 15.469], [1.903, 3.441, 7.272], [1.101, 5.104, 11.426], [0.908, 4.65, 6.749], [3.099, 3.63, 12.428], [6.776, 9.25, 16.463], [0.64, 10.018, 6.766], [0.274, 8.526, 6.275], [4.538, 0.976, 7.434], [0.584, 1.167, 10.191], [1.712, 7.989, 5.637], [8.416, 0.475, 12.708], [5.38, 1.188, 12.706], [2.185, 5.747, 21.872], [4.975, 2.431, 19.471], [10.158, 2.252, 21.665], [3.82, 4.356, 19.346], [2.186, 9.248, 21.875], [9.749, 2.114, 19.615], [10.039, 5.412, 19.375], [6.568, 10.281, 15.28], [9.677, 3.351, 16.121], [6.124, 7.57, 20.076], [3.651, 9.246, 23.272], [6.316, 0.503, 22.17], [7.431, 2.254, 21.873], [4.903, 5.752, 21.688], [6.316, 7.501, 22.171], [5.103, 3.447, 14.566], [4.946, 0.5, 23.645], [9.334, 4.984, 17.324], [7.762, 4.003, 23.689], [5.089, 9.249, 19.488], [6.179, 3.966, 20.116], [7.946, 2.607, 15.735], [7.428, 9.253, 21.875], [0.57, 9.154, 18.085], [3.651, 2.246, 23.272], [8.908, 2.252, 23.253], [10.2, 7.502, 23.62], [7.76, 0.504, 23.688], [10.157, 5.751, 21.665], [3.65, 5.746, 23.27], [4.903, 9.252, 21.689], [8.942, 7.198, 18.87], [9.689, 9.024, 19.553], [2.503, 7.496, 23.688], [3.032, 2.004, 18.728], [2.503, 3.997, 23.688], [4.947, 7.498, 23.645], [1.071, 0.497, 22.153], [0.099, 2.346, 17.744], [4.249, 6.932, 16.387], [1.071, 3.996, 22.15], [4.067, 7.158, 18.56], [2.503, 0.496, 23.693], [5.38, 5.717, 19.491], [8.908, 5.75, 23.253], [1.851, 0.47, 18.308], [8.859, 3.863, 19.672], [10.202, 3.998, 23.621], [3.117, 9.551, 18.952], [10.199, 0.501, 23.621], [4.947, 4.0, 23.646], [0.965, 3.862, 19.88], [4.904, 2.253, 21.689], [2.46, 7.801, 16.525], [5.717, 0.568, 20.055], [2.071, 7.651, 18.492], [0.781, 7.55, 20.083], [2.186, 2.245, 21.874], [2.348, 3.946, 18.123], [1.071, 7.498, 22.15], [8.907, 9.251, 23.253], [8.095, 6.635, 16.842], [7.43, 5.752, 21.873], [8.338, 8.762, 16.715], [7.439, 3.089, 12.902], [7.761, 7.501, 23.687], [6.316, 4.002, 22.171], [10.156, 9.251, 21.665], [0.828, 0.603, 19.999], [8.816, 0.305, 19.44], [1.336, 5.752, 18.221], [5.236, 3.232, 12.452], [1.373, 5.172, 15.125], [5.997, 9.642, 17.824], [3.793, 10.43, 12.976], [3.782, 5.004, 16.774], [8.548, 6.512, 12.313], [6.182, 3.91, 16.354], [6.469, 5.656, 17.821], [2.321, 2.825, 16.137], [7.257, 5.439, 15.368], [3.764, 8.678, 14.065], [0.167, 2.046, 14.82], [0.234, 8.891, 15.85], [7.6, 5.112, 13.385], [3.195, 4.269, 14.754], [6.986, 7.243, 10.341], [9.666, 2.493, 12.748], [7.001, 1.338, 14.108], [5.682, 2.55, 17.717]]}, "structure_after_r2SCAN": {"cell_angstrom": [10.5, 10.5, 29.0], "elements": "O Si Si Si O O O Si O O O O O O O Si O O Si Si O O Si O O Si O O Si O Si O Si O Si O O O Si O O O O O Si Si O O O Si O O O O Si O O Si O O O O O Si O Si O Si Si Si O O O O Hf O O O Hf Hf O Hf O Hf Hf O O Hf O O O O Hf O O O O Hf Hf O O O Hf O O Hf O O O O Hf O Hf Hf O O Hf Hf Hf O O O O O O O O O Hf O O Hf Hf Hf Hf O O O O Hf O O O O In O O In O O In O O O O O Ca In In O Ca In O", "tags": "0001010110010101001110110111000101111000000100001001010101111010110001011212121111122222121211121222222211212221121212112122121111212212112221111111111111111111111", "positions_angstrom": [[7.743, 0.365, 5.641], [9.655, 6.299, 8.26], [7.18, 1.645, 6.516], [8.476, 7.325, 10.914], [1.966, 5.513, 5.843], [2.808, 3.884, 9.794], [10.245, 7.582, 7.475], [2.192, 9.152, 10.399], [1.297, 10.422, 10.953], [6.762, 8.245, 5.446], [7.498, 1.3, 8.094], [9.513, 0.963, 10.461], [8.402, 5.485, 7.609], [6.159, 7.503, 15.534], [0.429, 5.288, 8.181], [1.466, 6.609, 11.84], [3.124, 0.401, 6.867], [3.268, 7.054, 7.605], [-0.022, 5.786, 14.312], [5.703, 6.515, 10.954], [5.405, 7.356, 12.306], [9.973, 4.476, 5.889], [4.084, 7.195, 13.237], [3.586, 9.259, 11.132], [5.882, 6.712, 7.434], [1.982, 3.806, 11.153], [9.07, 8.832, 11.096], [7.195, 10.298, 10.223], [1.796, 0.036, 7.737], [5.55, 1.588, 6.316], [4.544, 6.226, 8.192], [1.336, 7.794, 10.752], [3.195, 3.532, 8.284], [9.392, 6.612, 9.79], [1.582, 1.387, 14.945], [1.324, 0.11, 15.93], [2.418, 1.006, 13.65], [1.057, 1.199, 8.632], [6.973, 10.341, 8.643], [4.412, 6.795, 5.307], [4.245, 4.676, 7.809], [9.366, 8.758, 5.455], [4.045, 2.17, 8.392], [3.011, 6.519, 12.227], [7.913, 9.271, 6.035], [8.308, 4.665, 6.212], [7.144, 5.593, 5.408], [2.264, 9.379, 8.783], [5.955, 4.993, 11.512], [2.872, 6.86, 6.027], [5.365, 10.351, 8.285], [4.597, 6.46, 9.776], [7.734, 9.245, 7.684], [4.216, 6.008, 14.355], [6.051, 6.814, 5.822], [0.91, 2.55, 10.994], [7.751, 3.126, 6.186], [8.511, 10.337, 11.182], [0.611, 6.823, 13.204], [9.524, 4.509, 13.833], [9.615, 6.795, 15.269], [1.903, 3.441, 7.272], [1.049, 5.114, 11.323], [0.908, 4.65, 6.749], [3.021, 3.618, 12.379], [6.521, 9.03, 16.04], [0.64, 10.018, 6.766], [0.274, 8.526, 6.275], [4.538, 0.976, 7.434], [0.607, 1.142, 10.189], [1.712, 7.989, 5.637], [8.403, 0.38, 12.685], [5.34, 1.116, 12.453], [1.961, 5.44, 21.512], [4.784, 2.104, 19.115], [9.934, 1.945, 21.306], [3.6, 3.987, 19.089], [1.962, 8.94, 21.515], [9.609, 1.935, 19.25], [9.852, 5.214, 19.061], [6.266, 10.201, 15.002], [9.656, 3.301, 15.812], [5.926, 7.257, 19.744], [3.427, 8.939, 22.913], [6.092, 0.196, 21.811], [7.207, 1.947, 21.513], [4.679, 5.445, 21.329], [6.092, 7.194, 21.811], [5.023, 3.258, 14.376], [4.722, 0.193, 23.285], [9.1, 4.828, 17.054], [7.538, 3.696, 23.33], [4.82, 8.886, 19.17], [5.99, 3.664, 19.744], [7.948, 2.43, 15.45], [7.204, 8.946, 21.516], [0.367, 8.872, 17.654], [3.427, 1.939, 22.913], [8.684, 1.944, 22.894], [9.976, 7.195, 23.26], [7.536, 0.197, 23.328], [9.932, 5.444, 21.306], [3.426, 5.439, 22.911], [4.679, 8.945, 21.33], [8.714, 7.013, 18.524], [9.529, 8.84, 19.184], [2.279, 7.189, 23.329], [2.872, 1.668, 18.358], [2.279, 3.689, 23.329], [4.722, 7.191, 23.286], [0.847, 0.19, 21.794], [0.047, 2.299, 17.402], [4.345, 6.682, 16.307], [0.847, 3.689, 21.791], [3.784, 6.843, 18.452], [2.279, 0.189, 23.334], [5.115, 5.392, 19.223], [8.684, 5.443, 22.893], [1.686, 0.146, 17.958], [8.67, 3.63, 19.331], [9.978, 3.691, 23.262], [2.878, 9.233, 18.64], [9.975, 0.194, 23.261], [4.722, 3.693, 23.287], [0.741, 3.582, 19.593], [4.68, 1.946, 21.33], [2.538, 7.495, 16.242], [5.507, 0.211, 19.646], [1.846, 7.344, 18.068], [0.54, 7.257, 19.711], [1.962, 1.938, 21.515], [2.151, 3.65, 17.805], [0.846, 7.19, 21.791], [8.683, 8.944, 22.893], [7.93, 6.519, 16.552], [7.206, 5.445, 21.514], [8.097, 8.726, 16.443], [7.342, 3.013, 12.643], [7.537, 7.194, 23.328], [6.092, 3.695, 21.812], [9.932, 8.944, 21.306], [0.627, 0.27, 19.624], [8.671, 0.118, 18.993], [1.108, 5.442, 17.898], [5.161, 3.164, 12.276], [1.085, 4.863, 15.051], [5.513, 9.04, 17.335], [3.869, 10.287, 12.903], [3.59, 4.777, 16.59], [8.495, 6.581, 12.31], [6.152, 3.663, 16.121], [6.085, 5.616, 17.431], [2.273, 2.584, 15.839], [7.219, 5.164, 15.158], [3.743, 8.559, 13.976], [0.111, 1.97, 14.489], [-0.29, 8.982, 15.461], [7.497, 5.043, 13.158], [3.084, 4.132, 14.596], [6.976, 7.258, 10.287], [9.545, 2.477, 12.539], [6.892, 1.29, 13.917], [5.573, 2.254, 17.393]]}, "run_times": ["melt and quench of 2 cells with the learned potential PET-MAD, 64 runs (163 atoms): 2,152 to 5,158 s each on 4 vCPUs (AMD EPYC, Intel Xeon).", "r²SCAN relaxation, 127 runs (163 atoms): 127 to 1,056 s each on 16 vCPUs (AMD EPYC, Intel Xeon).", "HSE06 single point, 4 runs (163 atoms): 449 to 488 s each on 16 vCPUs (AMD EPYC)."]}